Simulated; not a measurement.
{"formula": "Mg2Rh3Ir3B4", "space_group": "Pm", "property": "optical response and colour of a metal", "method": {"name": "r²SCAN", "program": "dft", "known_error": "In our tests on 21 metals, its reflectance near 633 nm missed the measured one by 4 percentage points in the median, but by 19 to 28 in copper, TiN and AuAl₂, and in an earlier test by 38 in VN."}, "notes": ["The spectrum is that of independent particles, without local fields or spin–orbit coupling. The free electrons' damping isn't calculated, but taken as 0.1 eV. The transitions between bands are smeared by 0.1 eV, and their lifetimes, which would smooth peaks and dips, are left out.", "A reflectance is a flat surface's at normal incidence, and the colour is that of its mirror reflection in daylight. They and ε are means over polarisations. The film is free-standing and has that mean ε, and the sunlight is AM1.5G. The sphere is far smaller than the wavelength, and a value for a range is a mean over photon energy.", "The lowest plasmon is taken as the first energy at which ε₁ rises through zero with an ε₂ under 2, or under 5 if that zero is sharp. The strongest peak of energy loss can lie far higher. Over 8 eV ε₁ often grazes zero, so the plasmon can be many eV wide, and another zero could have counted. Its energy hasn't been tested against measurement."], "structure": {"cell": {"a": 5.442, "b": 2.869, "c": 9.638, "beta": 90}, "sites": [["Mg", "1a", 0, 0, 0], ["Mg", "1a", 0.4779, 0, 0.4865], ["Rh", "1b", 0.1646, 0.5, 0.7654], ["Rh", "1b", 0.2937, 0.5, 0.2574], ["Rh", "1b", 0.7941, 0.5, 0.2219], ["Ir", "1b", 0.4892, 0.5, 0.9893], ["Ir", "1b", 0.6631, 0.5, 0.7126], ["Ir", "1b", 0.9934, 0.5, 0.4907], ["B", "1a", 0.0232, 0, 0.3261], ["B", "1a", 0.4438, 0, 0.8239], ["B", "1a", 0.5245, 0, 0.1541], ["B", "1a", 0.9414, 0, 0.6564]], "relaxed_in": "r²SCAN", "starting_structure": "a guess, made by putting other elements into another crystal's structure, and relaxing or resizing it with learned potentials"}, "values": {"unscreened_plasma_energy_of_free_electrons_eV": 4.16, "least_unscreened_plasma_energy_over_polarisations_eV": 3.81, "polarisation_of_plasmon_and_onset": "in the direction in which the crystal conducts best", "lowest_plasmon_eV": 17.67, "interband_onset_eV": null, "reflectance_percent": {"450 nm": 44, "550 nm": 46, "633 nm": 47, "650 nm": 47}, "permittivity_at_633_nm": {"ε1": 5.5, "ε2": 17}, "interband_ε2": {"0.5 eV": 30, "0.75 eV": 21, "1 eV": 19, "1.25 eV": 14, "1.5 eV": 14, "2 eV": 17, "3 eV": 10, "5 eV": 8.3}, "colour_CIELAB": {"L*": 74, "a*": 0, "b*": 3, "C*": 3}, "sunlight_absorbed_by_an_opaque_piece_percent": 50, "daylight_through_a_10_nm_film_percent": 28, "width_of_hyperbolic_range_eV": 0.0, "absorption_of_a_small_sphere_in_water_um2_per_um3": {"400 to 700 nm": 15, "700 to 1350 nm": 7.2}, "mean_interband_ε2_from_800_to_2500_nm": 18}, "ground_state": {"method": "r²SCAN", "program": "dft", "energy_above_hull_meV_per_atom": 0, "magnetic_order": "none"}, "notes_on_the_results": {"notes": ["The free electrons' plasma energy is 4.16 eV (4.4 along b, 4.2 at 3° from a and 3.8 nearly perpendicular to the ab plane). The plasmon is given for light polarised in the direction in which the crystal conducts best. That polarisation's ε₁ first rises through zero at 1.18 eV, but with an ε₂ of 11 that is too damped to count as a plasmon. The lowest zero that is sharp, or has little loss, is the plasmon at 17.67 eV.", "Up to 8 eV, the mean ε₂ of the transitions between bands has a local peak of 17 at 1.9 eV. For light polarised in the direction in which the crystal conducts best, the ε₂ of the transitions between bands is already over 1 at 0.3 eV, the lowest energy that is looked at, so no onset is given. A clear window, in which it stays under 1 just above the plasmon, is looked for only where the plasmon lies under 5 eV.", "Between 0.5 and 5 eV, a small sphere of it in water absorbs with its most prominent peak at 1.27 eV, where its cross-section for each volume is 8.6 μm² per μm³ and ε is −1.0 + 12i for the polarisation that absorbs most. By 5 eV that cross-section has risen further, to 47. The sphere's plasmon needs ε₁ near −3.5 and a small ε₂.", "From 0.81 eV to 1.29 eV, ε₁ is negative for one polarisation and positive for another, and that is the widest of several such stretches. But to count as hyperbolic it has to be larger in size than ε₂ in both, and no such range is 0.05 eV wide. Within that stretch it comes nearest at 1.23 eV, where ε is −2.7 + 13i along a and 2.5 + 11i along b."]}, "run_times": {"this_property": ["r²SCAN single point with independent-particle optics (12 atoms, 396 k-points, 79 empty bands, k·p interpolation between the k-points): 26 min on 16 vCPUs (AMD EPYC)."]}}